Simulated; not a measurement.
{"formula": "RuC4O4F6", "space_group": "P-1", "property": "effective masses", "method": {"name": "r²SCAN+rVV10 without spin–orbit coupling or phonons, as the bare bands' conductivity masses, averaged over each edge's carriers at 300 K", "program": "The DFT code and BoltzTraP2 26.3.1", "known_error": "We have no test on magnets or on bands as narrow as its electrons' and holes', whose masses depend strongly on the functional, and whose real carriers often hop as small polarons."}, "notes": ["A carrier's mass is the harmonic mean over directions.", "The distance to the next band is the least at one k-point, among the states within 0.1 eV of the edge.", "A density-of-states mass is that of one band with both spins which would hold as many carriers.", "The moments are held in their order, which a real crystal may have lost at 300 K. Another order, even of nearly the same energy, can halve or double a heavy mass.", "Values are capped at 50 mₑ. A heavier mass is only rough, and the interpolation's noise can make it far too light.", "Coordinates of k are in the reciprocal axes of the conventional cell.", "The remaining notes are on the crystal's structure and ground state.", "Without a U, the gap in r²SCAN+rVV10 of a compound with moments on an open d shell can be several times too narrow.", "r²SCAN+rVV10 can choose the wrong magnetic order, or give one to a crystal that really has none."], "caution": "Some of these results are doubtful; see the notes after them.", "values": {"electron_mass_mₑ": 11, "electron_masses_by_direction_mₑ": {"along a": 3.6, "at 2° from the normal to the ab plane": "over 50", "normal to the ac plane": "over 50"}, "electron_density_of_states_mass_mₑ": 8.3, "effective_density_of_conduction_states_at_300_K_per_cm3": 6e+20, "conduction_bottom_at": "zone-boundary point k = (0, 0.5, 0.5)", "distance_to_the_next_conduction_band_of_its_spin_eV": 0.07, "distance_to_the_conduction_bottom_of_the_other_spin_eV": 0.96, "hole_mass_mₑ": "over 50", "hole_masses_by_direction_mₑ": {"along a": "over 50", "at 3° from the normal to the ab plane": "over 50", "normal to the ac plane": "over 50"}, "hole_density_of_states_mass_mₑ": 19, "effective_density_of_valence_states_at_300_K_per_cm3": 2.1e+21, "valence_top_at": "zone-boundary point k = (0, 0.5, 0)", "distance_to_the_next_valence_band_of_its_spin_eV": 1.43, "distance_to_the_valence_top_of_the_other_spin_eV": 0.44}, "structure": {"cell": {"a": 5.248, "b": 8.659, "c": 8.179, "alpha": 86.96, "beta": 80.61, "gamma": 85.16}, "sites": [["Ru", "2i", 0.1741, 0.4637, 0.0618], ["C", "2i", 0.0431, 0.2309, 0.8628], ["C", "2i", 0.0551, 0.0721, 0.7843], ["C", "2i", 0.299, 0.6242, 0.7425], ["C", "2i", 0.4776, 0.7018, 0.599], ["O", "2i", 0.0624, 0.6303, 0.7385], ["O", "2i", 0.1377, 0.674, 0.1704], ["O", "2i", 0.2119, 0.2527, 0.9498], ["O", "2i", 0.4101, 0.562, 0.8593], ["F", "2i", 0.1813, 0.9731, 0.2125], ["F", "2i", 0.1711, 0.0815, 0.626], ["F", "2i", 0.1913, 0.9631, 0.864], ["F", "2i", 0.348, 0.7602, 0.4811], ["F", "2i", 0.3319, 0.4007, 0.4682], ["F", "2i", 0.4118, 0.1855, 0.3403]], "relaxed_in": "r²SCAN+rVV10", "starting_structure": "a measured one from the Crystallography Open Database"}, "ground_state": {"method": "r²SCAN+rVV10", "program": "dft", "energy_above_hull_meV_per_atom": 134, "magnetic_order": "ferromagnetic", "kind_of_order_is_decided_in_this_method": false}, "notes_on_the_results": {"notes": ["The conduction band comes within 0.02 eV of its bottom at the zone-boundary point k = (0, 0.5, 0) too.", "Electrons, whose edge lies at the zone-boundary point k = (0, 0.5, 0.5): 3.58 mₑ along a, 12000 at 2° from the normal to the ab plane and over 100000 normal to the ac plane, with a harmonic mean of 10.7. Their band comes within 0.02 eV of that edge at the zone-boundary point k = (0, 0.5, 0), where the gap counts as direct. Their density-of-states mass, that of one band with both spins which would hold as many carriers as all their valleys do, is 8.28 mₑ. At the edge's own wavevector, the next band of its spin lies 0.20 eV higher. Among the states within 0.1 eV of the edge, that vertical distance falls to about 0.07 eV. The other spin's edge lies about 0.96 eV higher.", "Holes, whose edge lies at the zone-boundary point k = (0, 0.5, 0): 190 mₑ along a, 4700 at 3° from the normal to the ab plane and 34000 normal to the ac plane, with a harmonic mean of 540. Their density-of-states mass, that of one band with both spins which would hold as many carriers as all their valleys do, is 18.9 mₑ. At the edge's own wavevector, the next band of its spin lies 1.44 eV lower. Among the states within 0.1 eV of the edge, that vertical distance falls to about 1.43 eV. The other spin's edge lies about 0.44 eV lower.", "The gap of these bands, 0.81 eV, is well under HSE06's, 2.11, so their edges may be other states than the real ones, or have other shapes.", "The remaining notes are on the crystal's structure and ground state.", "The crystal's relaxation moved far from the starting structure.", "Its volume ends 9% smaller and its cell's c ends 10% shorter than in the measured structure from which it began. The calculation leaves out thermal and zero-point expansion.", "The magnetic order is undecided, since the lowest states are too close to rank with confidence.", "The ground state leaves out spin–orbit coupling, which is strong on Ru, and can change or remove the moments, and with them the order and any gap."]}, "run_times": {"this_property": ["r²SCAN+rVV10 single point with band energies, 5 runs (30 atoms, 112 k-points, spin-polarised): from 26 s (bands at 2 k-points) to 79 s (bands at 320 k-points) on 16 vCPUs (AMD EPYC), summing to 4.4 min.", "BoltzTraP2, band interpolation and Boltzmann transport (30 atoms, 4 bands, 298 irreducible k-points): 2 s on 4 vCPUs (AMD EPYC).", "Together these used 70 vCPU-minutes."]}}